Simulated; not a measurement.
{"formula": "FeAsTe", "space_group": "P2_1/c", "property": "orbital make-up of the electronic states", "method": {"name": "r²SCAN, with Löwdin's projections of the states", "program": "our DFT code", "known_error": "In our tests on 61 crystals, our DFT code and VASP agreed within 0.05 eV on a centre and 1 point on a share nine times in ten, but another choice of orbitals often changes a share by 10 to 60% of itself, and typically moves a centre by 0.1 eV, or by 0.3 for an early metal's d and 0.7 for a metal's p."}, "notes": ["Our DFT code projects the states on free atoms' orbitals, made orthogonal by Löwdin's method, and our own script averages over energy, so counts and shares are approximate.", "A shell's centre is the mean energy of the middle 80% of its filled states, over all its element's atoms, and its marks are the means around their 10% and 90% points. Its count includes its share of the bonds, so a formally empty shell has one too.", "Energies are from the valence-band top, and states are counted down to −12 eV, or −17 for As 4s, As 4p, Te 5s and Te 5p. A shell may have gaps between its marks, so its centre is a mean and needn't be a level. Weight in a distant band can pull a mark far out, and the centre too.", "The shares of the highest filled and the lowest empty state are means over any states that are degenerate with them. Those within 0.3 eV can differ, since a flatter band nearby can outweigh that state.", "The rest of the states lies in shells that aren't named, such as most elements' outer s, or in no orbital, as between the atoms. Most metals' empty p shells aren't projected on, so their neighbours' counts and shares take in part of that weight.", "These states are calculated without spin–orbit coupling, which would split Te 5p."], "caution": "The crystal's structure or ground state is in some doubt; see the notes after the results.", "structure": {"cell": {"a": 6.201, "b": 6.102, "c": 6.226, "beta": 114.13}, "sites": [["Fe", "4e", 0.2146, 0.0094, 0.2078], ["As", "4e", 0.1431, 0.1478, 0.8376], ["Te", "4e", 0.3464, 0.6284, 0.1342]], "relaxed_in": "r²SCAN", "starting_structure": "a calculated one from the Materials Project"}, "values": {"filled_shells": {"Fe 3d": {"electrons_per_atom": 7.1, "centre_eV": -1.25, "lower_mark_eV": -3.4, "upper_mark_eV": -0.3}, "As 4s": {"electrons_per_atom": 1.7, "centre_eV": -10.86, "lower_mark_eV": -13.0, "upper_mark_eV": -6.8}, "As 4p": {"electrons_per_atom": 3.5, "centre_eV": -3.3, "lower_mark_eV": -6.8, "upper_mark_eV": -1.1}, "Te 5s": {"electrons_per_atom": 1.8, "centre_eV": -11.57, "lower_mark_eV": -13.4, "upper_mark_eV": -7.3}, "Te 5p": {"electrons_per_atom": 4.0, "centre_eV": -3.5, "lower_mark_eV": -6.9, "upper_mark_eV": -0.9}}, "shares_within_0.3_eV_of_the_valence_band_top_percent": {"Fe 3d": 83, "Te 5p": 9, "As 4p": 5, "the rest": 2}, "shares_within_0.3_eV_of_the_conduction_band_bottom_percent": {"Fe 3d": 70, "As 4p": 13, "Te 5p": 9, "Te 5s": 3, "As 4s": 3, "the rest": 2}, "shares_of_the_highest_filled_state_percent": {"Fe 3d": 68, "Te 5p": 21, "As 4p": 7, "the rest": 3}, "shares_of_the_lowest_empty_state_percent": {"Fe 3d": 80, "As 4p": 8, "Te 5p": 7, "As 4s": 3, "Te 5s": 1, "the rest": 1}}, "ground_state": {"method": "r²SCAN", "program": "our DFT code", "energy_above_hull_meV_per_atom": 0, "magnetic_order": "none"}, "notes_on_the_results": {"notes": ["The remaining notes are on the crystal's structure and ground state.", "Without spin–orbit coupling, a narrow gap in r²SCAN of a compound of Sb, Te, Hg or Tl can be too wide as well as too narrow."]}, "run_times": {"this_property": ["Our DFT code, r²SCAN single point with density of states (12 atoms, 5×5×5 k-mesh, 900-point k-mesh for the density of states): 47 s on 16 vCPUs (Intel Xeon)."]}}